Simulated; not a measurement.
{"formula": "Ba2Au4In3Sn", "space_group": "P-4m2", "property": "orbital make-up of the electronic states", "method": {"name": "r²SCAN, with Löwdin's projections of the states", "program": "our DFT code", "known_error": "In our tests on 61 crystals, our DFT code and VASP agreed within 0.05 eV on a centre and 1 point on a share nine times in ten, but another choice of orbitals often changes a share by 10 to 60% of itself, and typically moves a centre by 0.1 eV, or by 0.3 for an early metal's d and 0.7 for a metal's p."}, "notes": ["Our DFT code projects the states on free atoms' orbitals, made orthogonal by Löwdin's method, and our own script averages over energy, so counts and shares are approximate.", "A shell's centre is the mean energy of the middle 80% of its filled states, over all its element's atoms, and its marks are the means around their 10% and 90% points. Its count includes its share of the bonds, so a formally empty shell has one too.", "Energies are from the Fermi level, and states are counted down to −12 eV, or −17 for Ba 5p, In 5s, In 5p, Sn 5s and Sn 5p. A shell may have gaps between its marks, so its centre is a mean and needn't be a level. Weight in a distant band can pull a mark far out, and the centre too.", "Densities of states are of both spins, and are converged to about 5%, except beside narrow peaks and in dips. Those at the Fermi level are averaged over about 0.1 eV, so beside a steep edge they take in its tail.", "The rest of the states lies in shells that aren't named, such as most elements' outer s, or in no orbital, as between the atoms. Most metals' empty p shells aren't projected on, so their neighbours' counts and shares take in part of that weight.", "The empty d shell of Ba is projected on for the shares, and not for the counts.", "The d shell of Ba is wide enough to take in part of the neighbours' states, so its weight at the Fermi level can be too high.", "These states are calculated without spin–orbit coupling, which would split Au 5d, Ba 5p, In 5p and Sn 5p."], "values": {"filled_shells": {"Ba 5p": {"electrons_per_atom": 6.0, "centre_eV": -13.86, "lower_mark_eV": -13.9, "upper_mark_eV": -13.5}, "Au 5d": {"electrons_per_atom": 9.7, "centre_eV": -4.78, "lower_mark_eV": -5.6, "upper_mark_eV": -3.9}, "In 5s": {"electrons_per_atom": 1.5, "centre_eV": -5.45, "lower_mark_eV": -7.9, "upper_mark_eV": -1.4}, "In 5p": {"electrons_per_atom": 2.4, "centre_eV": -2.73, "lower_mark_eV": -6.8, "upper_mark_eV": -0.3}, "Sn 5s": {"electrons_per_atom": 1.6, "centre_eV": -7.21, "lower_mark_eV": -9.2, "upper_mark_eV": -2.5}, "Sn 5p": {"electrons_per_atom": 3.0, "centre_eV": -2.8, "lower_mark_eV": -6.4, "upper_mark_eV": -0.5}}, "states_at_the_fermi_level_per_eV_per_atom": 0.55, "mean_states_per_eV_per_atom_in_ranges_from_the_fermi_level": {"−1.5 to 0 eV": 0.43, "−0.3 to 0 eV": 0.47, "0 to 0.3 eV": 0.53, "0 to 1.5 eV": 0.42}, "shares_at_the_fermi_level_percent": {"In 5p": 44, "Ba 5d": 26, "Sn 5p": 8, "Au 5d": 7, "In 5s": 4, "Sn 5s": 1, "the rest": 10}, "states_at_the_fermi_level_per_eV_per_atom_of_its_element": {"Ba 5d": 0.71, "Au 5d": 0.1, "In 5s": 0.078, "In 5p": 0.8, "Sn 5s": 0.058, "Sn 5p": 0.44}}, "structure": {"cell": {"a": 4.907, "c": 10.967}, "sites": [["Ba", "2g", 0, 0.5, 0.245], ["Au", "1a", 0, 0, 0], ["Au", "1b", 0.5, 0.5, 0], ["Au", "2g", 0, 0.5, 0.6294], ["In", "1c", 0.5, 0.5, 0.5], ["In", "2g", 0, 0.5, 0.8815], ["Sn", "1d", 0, 0, 0.5]], "relaxed_in": "r²SCAN", "starting_structure": "a calculated one from the Alexandria database"}, "ground_state": {"method": "r²SCAN", "program": "our DFT code", "energy_above_hull_meV_per_atom": 14, "magnetic_order": "none"}, "notes_on_the_results": {"notes": ["Within 1.5 eV of the Fermi level the density of states, per eV and atom and averaged over about 0.1 eV, is highest (0.59) at +0.05 eV. It stays above half of that from −1.83 to +1.28 eV, which reaches beyond those 1.5 eV. Within 1.5 eV of the Fermi level it is lowest (0.23) at the upper end of that range."]}, "run_times": {"this_property": ["Our DFT code, r²SCAN single point with density of states, 2 runs (10 atoms, 196 k-points, 1,176-point k-mesh for the density of states): 31 to 39 s each on 16 vCPUs (AMD EPYC).", "Of these, the runs added for the analysis of the shells (methods run: r²SCAN) used 10 vCPU-minutes.", "Of these, the runs added for the analysis of the Fermi level (methods run: r²SCAN) used 8.3 vCPU-minutes.", "A calculation may also rest on runs that weren't added for it."]}}